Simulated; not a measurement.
{"formula": "CaAl3(BO3)4", "space_group": "R32", "property": "band gap and magnetic moments under pressure", "method": {"name": "r²SCAN, from cells of slightly less and more volume with the shape and atoms relaxed, at 0 K", "program": "dft", "known_error": "In our tests of r²SCAN on nine mostly stiff crystals without moments, the gap's dE/d ln V was on average 1.0 eV from the measured one and its dE/dP 7 meV per GPa, though a soft crystal's error per GPa can be many times that, and those tests say nothing of a magnet's slopes."}, "notes": ["The remaining notes are on the crystal's structure and ground state.", "By the formula's charges, its anions' p bands have holes, which r²SCAN tends to spread too far. A real crystal would probably trap those, on single anions or between two, and so have a wider gap.", "r²SCAN can choose the wrong magnetic order, or give one to a crystal that really has none."], "caution": "Some of these results are doubtful; see the notes after them.", "structure": {"cell": {"a": 9.276, "c": 7.329}, "sites": [["Ca", "3a", 0, 0, 0], ["Al", "9d", 0.5577, 0, 0], ["B", "3b", 0, 0, 0.5], ["B", "9e", 0.4409, 0, 0.5], ["O", "9e", 0.5902, 0, 0.5], ["O", "9e", 0.8518, 0, 0.5], ["O", "18f", 0.0355, 0.2218, 0.1925]], "relaxed_in": "r²SCAN", "starting_structure": "a calculated one from the Alexandria database"}, "values": {"gap_slope_with_pressure_meV_per_GPa": -3.6, "gap_slope_with_log_volume_eV": 0.62, "least_direct_gap_slope_with_log_volume_eV": 0.32, "log_moment_slope_with_log_volume": 0.16, "hydrostatic_bulk_modulus_GPa": 174}, "ground_state": {"method": "r²SCAN", "program": "dft", "energy_above_hull_meV_per_atom": 44, "band_gap_eV": 0.07, "magnetic_order": "ferromagnetic", "kind_of_order_is_decided_in_this_method": false}, "notes_on_the_results": {"notes": ["With 1% less and more volume (steps of 0.01 in ln V), and the shape and atoms relaxed, in the same magnetic order, the pressure changes by +1.77 and −1.70 GPa, which is a bulk modulus of 174 GPa. Each 1% of volume changes a by 0.21% and c by 0.57%.", "The r²SCAN gap changes by −6 meV when squeezed and by +6 meV when stretched, so dE/d ln V is 0.62 eV and dE/dP is −3.6 meV per GPa.", "The least direct gap changes by −3 meV when squeezed and by +3 meV when stretched, so its dE/d ln V is 0.32 eV and its dE/dP is −1.8 meV per GPa.", "The integral of the spin density's size, which is 0.06 μB per atom, changes by −0.16% when squeezed and by +0.16% when stretched, so d ln m/d ln V is 0.16. The net moment doesn't change.", "A slope of under 1 eV in the volume is within the method's error, so even its sign is unsure.", "The remaining notes are on the crystal's structure and ground state.", "The magnetic order is undecided, since a rougher run with opposed spins, which are slight within the atomic spheres, ended near or below parallel spins and wasn't followed up."]}, "run_times": {"this_property": ["r²SCAN relaxation in a fixed cell, 5 runs (20 atoms, 540 k-points, spin-polarised): from 25 s (1 step) to 54 s (5 steps) on 16 vCPUs (AMD EPYC), summing to 3.1 min.", "r²SCAN single point with band energies, 3 runs (20 atoms, 540 k-points, bands at 167 k-points, spin-polarised): 41 to 44 s each on 16 vCPUs (AMD EPYC), summing to 2.1 min.", "Together these used 84 vCPU-minutes."]}}